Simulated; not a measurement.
{"property": "capture of carriers at a defect's level", "host": "silicon", "formula": "Si", "space_group": "Fd-3m", "defect": "Bi on a site of Si next to an interstitial Si", "symbol": "Bi_Si–Si_i", "level": "(+1/0)", "method": "Every value is calculated by DFT, and not measured, in our plane-wave PAW DFT code. Each is under its method's name: the screened hybrid HSE06; DD-r²SCAN, which is r²SCAN with a share of 1/ε∞ = 0.089 of unscreened exact exchange; the middle-range hybrid HISS; or plain r²SCAN, whose gap is too narrow. The cell has 216 sites, on r²SCAN's lattice, with a shifted 2×2×2 k-mesh and smooth cutoffs centred on 300 eV (HSE06 and HISS) and 330 eV (DD-r²SCAN and r²SCAN). Each charge's start came from a search of many sites, shapes and spins in r²SCAN and HSE06, on an earlier build. HSE06 relaxed those starts. To find two states that a downhill path joins, one charge's structure is then given the other charge and relaxed. Each method relaxed both states at those spins, and followed each along the line through the minima, with closed shells kept unpolarised. Lower electronic states were searched for at both minima's structures, and not at the other points. The points take a looser SCF tolerance than the default, which moved a test's energy by under 0.2 meV. Where the carrier leaves its orbital on the defect, the difference of the two curves is extended as a straight line. Levels have Kumagai and Oba's correction (Phys. Rev. B 89, 195205), and count from that method's own band edges. Cross-sections follow Alkauskas, Yan and Van de Walle (Phys. Rev. B 90, 075202), on each method's anharmonic curves. All take HSE06's electron–phonon coupling with the bands within 26 meV of the edge, uncorrected for the cell's charge, and a point charge's Sommerfeld factor at HSE06's harmonic mean mass. That analysis is by our own code. There is no spin–orbit coupling, dispersion term, vibrational entropy or narrowing of the gap by vibrations.", "lab_check": {"result": "This kind missed most of the marks that were set before it was compared with measurements. Only its levels passed. The figures are HSE06's, mostly for Si, Ge and GaN, and no gate oxide or silicon nitride was checked.", "levels": "Passed in HSE06 and DD-r²SCAN, and missed in the other two. 55 of 57 were found, and missed by 0.13 eV on average (10% of the gap), and by up to 0.67. DD-r²SCAN's missed by 0.13, HISS's by 0.18 and r²SCAN's by 0.28. Differences within a host missed by 0.14 eV, which is 90% of their mean size, though those over 0.2 eV had the right sign in 93% of pairs. The only three in oxides (Ga₂O₃ and ZnO) were all about 0.4 eV too shallow (34 to 71% of their depth). HSE06's gaps of GaN and AlN are 8% too narrow, and the other hybrids' 5 to 16% too wide. Oxides' gaps may be further off.", "relaxation_energies": "Missed. 20 were too large by 0.17 eV on average (53% of the measured mean), as an offset and not a factor, and the other hybrids' were larger still. In GaN about 0.07 eV of that comes from how the measured ones are defined. Changes within a host were good to 28%, and those over 0.1 eV had the right sign in 96% of pairs. Ten phonon energies were 37% too low, largely as they leave out the ions beyond the cell.", "light": "Missed. All 16 energies were too low, by 0.45 eV on average (17%; DD-r²SCAN's missed by 12% and HISS's by 11%) and by up to 1.3 in ZnO, though changes over 0.2 eV within a host all had the right sign. Ten widths in GaN were within 11% on average, but their order was unreliable.", "cross_sections": "Missed badly. 30 of 44 got a value. The 16 that release under three times their relaxation energy were off by a median factor of 10, and by up to 10⁵. The other 14 were off by a median factor of about 6,000, and by up to 10¹⁰ or more, nearly all too low, as were all 7 at attractive centres.", "barriers": "Missed. The cross-sections' own had a value for only 11, which missed by 0.02 eV on average, or as much as their size. Of the 16 classical barriers on the curves, 8 were under 0.1 eV, and the rest were 0.12 to 2.3 eV. So a high barrier or a small cross-section here doesn't show that the real capture is slow."}, "known_error": "A random sample, of 69 levels of 25 defects, was repeated in HSE06 in a cell about twice as large, at one k-point. In gaps over 2 eV the levels moved by 0.3% of the gap on average, the relaxation energies by 1.5% of their mean and the barriers by 5% of theirs. In narrower gaps those were 1.3%, 7% and 27%, the last mostly in a few cases. Cross-sections typically moved under twofold, but at worst by over 10⁵ (in Ge). By the later, fuller set of those repeats, about one in nine distances between the minima, and one in seven Huang–Rhys factors, moved by 10% or more. Searching 26 crossings in all coordinates changed their barriers by about 20% of their mean, and lowered 5 by over 0.1 eV. In a small cell, VASP's HSE06 repeated 172 sums of the two relaxation energies to 0.3% of their mean in the wider gaps, and to 0.5% in the narrower. In one more it ended in another electronic state, and was 55% higher. A barrier that rests on an extended curve is rough. Searching 61 defects again, with three times the random moves, found a lower state at 7 of their 183 stable charges (4%).", "definitions": "Q is the mass-weighted distance along the straight line from the higher charge's minimum (x = 0) to the lower's (x = 1). A charge's relaxation energy is its energy at the other's structure above its own minimum. Its phonon energy is from the cell's curvature along Q about that minimum, and its Huang–Rhys factor counts the phonons in its relaxation. A barrier on the curves is the least classical energy at which the two states meet, with the carrier at its band's edge. Tunnelling or a crossing off the line can make a real activation energy far lower, and a repulsive centre's field adds to it. Marcus's is (released − λ)²/4λ, for the mean relaxation energy λ, where the two are within twofold. A capture is inverted if it releases more than the final charge's relaxation energy. Light's energies are vertical ones, between the level and that band's edge. They're given where they lie in the gap and both charges keep the carrier on the defect, and don't show that it glows. A width is at half height, for a Gaussian. It takes one vibration along the line for all those in the cell, and so is narrower than they would give wherever soft and stiff ones both take part. A cross-section is for direct capture by many phonons alone, into one final structure, and is the coefficient over √(3kT/m), with the density-of-states mass. It leaves out capture through excited or hydrogen-like states, other vibrations, Auger capture and light, so a real one can be far larger. The carrier is taken to be in its band, though many oxides trap holes by themselves. A host's atom between the sites, with an empty site beside it, has sometimes just swung aside by about 1 Å, with its bonds whole. A small v is a vacancy.", "notes_with_values_in_HSE06_unless_they_name_another_method": ["Some of these results are doubtful; see the notes after them."], "band_gap_eV": {"HSE06": 1.14, "DD-r²SCAN": 1.15, "HISS": 1.42, "r²SCAN": 0.77}, "level_above_valence_band_eV": {"HSE06": 0.31, "DD-r²SCAN": 0.26, "HISS": 0.44, "r²SCAN": 0.09}, "distance_between_the_minima_u½Å": {"HSE06": 1.46, "DD-r²SCAN": 1.5, "HISS": 1.51, "r²SCAN": 1.45}, "longest_move_of_an_atom_Å": {"HSE06": 0.08, "DD-r²SCAN": 0.09, "HISS": 0.09, "r²SCAN": 0.08}, "states": [{"charge": 1, "net_spin_μB": 0, "structure_in_HSE06": "One Si lies between the sites, with 3 Si at 2.30 to 2.33 Å and 1 Bi at 2.54 Å. One Bi lies between the sites, with 9 Si at 2.54 to 3.21 Å. One Si lies between the sites, with 4 Si at 2.29 to 2.47 Å and 1 Bi at 3.05 Å. A 4-fold site of Si is empty, 1.23 Å from the Si, 1.52 Å from the Bi and 3.64 Å from the Si. A 4-fold site of Si is empty, 2.59 Å from the Si, 1.76 Å from the Bi and 1.33 Å from the Si. The two empty sites are 2.36 Å apart. Of the host's other atoms, these have drawn apart: Si–Si from 2.36 to 3.42 Å.", "relaxation_energy_eV": {"HSE06": 0.03, "DD-r²SCAN": 0.03, "HISS": 0.04, "r²SCAN": 0.03}, "phonon_energy_meV": {"HSE06": 12, "DD-r²SCAN": 11, "HISS": 12, "r²SCAN": 11}, "Huang_Rhys_factor": {"HSE06": 3.0, "DD-r²SCAN": 3.1, "HISS": 3.3, "r²SCAN": 2.8}}, {"charge": 0, "net_spin_μB": 1, "structure_in_HSE06": "One Si lies between the sites, with 3 Si at 2.29 to 2.34 Å and 1 Bi at 2.52 Å. One Bi lies between the sites, with 9 Si at 2.52 to 3.24 Å. One Si lies between the sites, with 4 Si at 2.29 to 2.45 Å and 1 Bi at 3.06 Å. A 4-fold site of Si is empty, 1.28 Å from the Si, 1.43 Å from the Bi and 3.62 Å from the Si. A 4-fold site of Si is empty, 2.66 Å from the Si, 1.77 Å from the Bi and 1.32 Å from the Si. The two empty sites are 2.36 Å apart. Of the host's other atoms, these have drawn apart: Si–Si from 2.36 to 3.43 Å.", "relaxation_energy_eV": {"HSE06": 0.04, "DD-r²SCAN": 0.04, "HISS": 0.04, "r²SCAN": 0.03}, "phonon_energy_meV": {"HSE06": 12, "DD-r²SCAN": 12, "HISS": 13, "r²SCAN": 12}, "Huang_Rhys_factor": {"HSE06": 3.1, "DD-r²SCAN": 3.2, "HISS": 3.4, "r²SCAN": 2.9}}], "electron_capture": {"reaction": "Bi_Si–Si_i(+1) + e⁻ → Bi_Si–Si_i(0)", "centre": "attractive", "energy_released_eV": {"HSE06": 0.83, "DD-r²SCAN": 0.89, "HISS": 0.97, "r²SCAN": 0.69}, "barrier_rests_on_an_extended_curve_in": "HSE06, DD-r²SCAN and r²SCAN", "barrier_on_the_curves_eV": {"HSE06": "over 2.5", "DD-r²SCAN": "over 2.5", "HISS": "over 2.5", "r²SCAN": "over 2.5"}, "Marcus's_barrier_eV": {"HSE06": "over 2.5", "DD-r²SCAN": "over 2.5", "HISS": "over 2.5", "r²SCAN": "over 2.5"}, "emitted_light_eV": {"HSE06": 0.79, "DD-r²SCAN": 0.85, "HISS": 0.93, "r²SCAN": 0.65}, "its_width_at_0_K_eV": {"HSE06": 0.05, "DD-r²SCAN": 0.05, "HISS": 0.06, "r²SCAN": 0.05}, "absorbed_light_that_frees_the_carrier_eV": {"HSE06": 0.86, "DD-r²SCAN": 0.92, "HISS": 1.01, "r²SCAN": 0.72}, "doubts_on_the_cross_section": "In HSE06 the capture releases over three times its relaxation energy, where one vibration gives far too little, and other routes usually take over. An attractive centre often captures much faster through its hydrogen-like states.", "direct_multiphonon_cross_section_at_300_K_cm²": {"HSE06": "under 1e-24", "DD-r²SCAN": "under 1e-24", "HISS": "under 1e-24", "r²SCAN": "under 1e-24"}, "in_HSE06": {"coupling_eV_per_u½Å": 0.0047, "coupling_taken_at": "Bi_Si–Si_i(0)", "Sommerfeld_factor_at_300_K": 7.4}}, "hole_capture": {"reaction": "Bi_Si–Si_i(0) + h⁺ → Bi_Si–Si_i(+1)", "centre": "neutral", "energy_released_eV": {"HSE06": 0.31, "DD-r²SCAN": 0.26, "HISS": 0.44, "r²SCAN": 0.09}, "barrier_on_the_curves_eV": {"HSE06": 1.63, "DD-r²SCAN": 0.88, "HISS": "over 2.5", "r²SCAN": 0.03}, "Marcus's_barrier_eV": {"HSE06": 0.51, "DD-r²SCAN": 0.35, "HISS": 1.0, "r²SCAN": 0.02}, "emitted_light_eV": {"HSE06": 0.27, "DD-r²SCAN": 0.23, "HISS": 0.41, "r²SCAN": 0.05}, "its_width_at_0_K_eV": {"HSE06": 0.05, "DD-r²SCAN": 0.05, "HISS": 0.05, "r²SCAN": 0.04}, "absorbed_light_that_frees_the_carrier_eV": {"HSE06": 0.35, "DD-r²SCAN": 0.3, "HISS": 0.49, "r²SCAN": 0.12}, "doubts_on_the_cross_section": "In HSE06 the capture releases over three times its relaxation energy, where one vibration gives far too little, and other routes usually take over.", "direct_multiphonon_cross_section_at_300_K_cm²": {"HSE06": "under 1e-24", "DD-r²SCAN": 1.2e-23, "HISS": "under 1e-24", "r²SCAN": 2.2e-17}, "in_HSE06": {"coupling_eV_per_u½Å": 0.0005, "coupling_taken_at": "Bi_Si–Si_i(+1)", "Sommerfeld_factor_at_300_K": 1.0}}, "agreement_between_methods": {"the_level_lies": {"in the gap's lower half": "HSE06, DD-r²SCAN, HISS and r²SCAN"}, "the_lower_barrier_on_the_curves_is": {"the hole's": "HSE06, DD-r²SCAN and r²SCAN", "neither, within 0.05 eV or both too high": "HISS"}, "the_electron's_capture_is": {"inverted": "HSE06, DD-r²SCAN, HISS and r²SCAN"}, "the_hole's_capture_is": {"inverted": "HSE06, DD-r²SCAN, HISS and r²SCAN"}, "range_of_λ_among_the_hybrids_as_percent_of_its_mean": 12}, "atoms_in_HSE06": {"orbital_that_takes_the_carrier": "By Löwdin's projections at x = 0.5 and one k-point, which can make like atoms differ, it has 44% on Bi1 (mostly p) and 7% on Si1 (mostly p), and 6% on the half of the atoms that is furthest from the defect.", "bonds_and_near_distances_that_change_most_Å_from_+1_to_0": ["Si6–Si1 2.469 → 2.446", "Si7–Si1 2.469 → 2.446", "Si2–Bi1 2.545 → 2.523", "Si9–Si11 2.366 → 2.347", "Si9–Si12 2.365 → 2.347", "Si10–Si6 2.436 → 2.424"], "columns": "atom | place at x = 0, in Å from the defect's middle | move to x = 1, in Å | moments at x = 0 and 1, in μB", "nearest_atoms": ["Si1 | 1.41 1.41 -0.98 | -0.01 -0.01 0.01 | 0.00 0.05", "Si2 | -0.31 -0.31 1.68 | -0.01 -0.01 0.06 | 0.00 0.02", "Bi1 | -0.74 -0.74 -0.79 | -0.01 -0.01 0.08 | 0.00 0.36", "Si3 | 1.31 1.31 1.31 | -0.01 -0.01 0.01 | 0.00 0.01", "Si4 | 0.62 -2.32 2.30 | 0.01 0.00 0.03 | 0.00 0.02", "Si5 | -2.32 0.62 2.30 | 0.00 0.01 0.03 | 0.00 0.02", "Si6 | 2.04 -0.73 -2.04 | -0.03 0.01 0.00 | 0.00 0.03", "Si7 | -0.73 2.04 -2.04 | 0.01 -0.03 0.00 | 0.00 0.03", "Si8 | 3.13 3.13 -0.94 | -0.01 -0.01 0.00 | 0.00 0.01", "Si9 | -2.54 -2.54 -0.86 | 0.00 0.00 -0.02 | 0.00 0.02", "Si10 | 0.55 -2.16 -3.33 | 0.00 0.01 0.00 | 0.00 0.03", "Si11 | -3.67 -0.87 -2.10 | 0.02 -0.01 -0.01 | 0.00 0.02", "Si12 | -0.87 -3.67 -2.10 | -0.01 0.02 0.00 | 0.00 0.02"]}, "curves_in_HSE06": {"columns": "x | Q in u½Å | the cell's energy in eV above its own minimum, of Bi_Si–Si_i(+1) | of Bi_Si–Si_i(0). Brackets mark a point that the curve leaves out, as one charge's electrons are changing their state there or before it, and a dash one that wasn't obtained.", "points": ["-8.24 | -12.06 | 2.619 | (3.306)", "-6.17 | -9.04 | 1.417 | 1.967", "-4.12 | -6.03 | 0.611 | 0.991", "-2.01 | -2.94 | 0.142 | 0.340", "0.00 | 0.00 | 0.000 | 0.038", "0.25 | 0.37 | 0.002 | 0.021", "0.50 | 0.73 | 0.009 | 0.009", "0.75 | 1.10 | 0.019 | 0.002", "1.00 | 1.46 | 0.035 | 0.000", "2.92 | 4.28 | 0.296 | 0.142", "4.93 | 7.22 | 0.856 | 0.609", "6.91 | 10.12 | 1.713 | 1.411", "8.93 | 13.08 | 2.931 | 2.612"]}, "host_crystal": {"primitive_cell_Å": ["0.0000 2.7221 -2.7221", "-2.7221 -2.7221 0.0000", "0.0000 2.7221 2.7221"], "supercell_matrix": [[-3, -6, -3], [-3, 0, 3], [-3, 0, -3]], "nearest_image_Å": 16.3, "means_over_directions_in_HSE06": {"optical_permittivity": 11.22, "static_permittivity": 11.2}, "masses_of_one_band_and_valley_in_HSE06": {"electron": {"density_of_states": 0.32, "harmonic_mean": 0.26}, "hole": {"density_of_states": 0.57, "harmonic_mean": 0.22}}}, "notes_on_the_results": {"notes_with_values_in_HSE06_unless_they_name_another_method": ["This Bi_Si–Si_i(+1) lies 0.36 eV above the lowest that was found at that charge, and so is metastable. The level between the two charges' lowest states is at 0.67 eV from the valence band's edge.", "In Bi_Si–Si_i(+1), Bi has left its site.", "In Bi_Si–Si_i(0), Bi has left its site.", "In HISS the bound on the hole's barrier holds only on this straight line. Two parabolas with the mean relaxation energy would cross at under half that height, so a bent path may be far lower."]}, "run_times": ["HSE06 relaxation and search for lower electronic states in our DFT code, 4 runs (217 atoms): 27 to 49 s each on one H100.", "HSE06 in our DFT code: both charges' relaxations, the points of both curves, and the searches for lower electronic states (217 atoms): 263 s on one H100.", "HSE06 relaxation of the perfect supercell, and band edges in the primitive cell, in our DFT code (216 atoms): 23 s on one H200.", "HSE06 electron–phonon couplings with the band edges in our DFT code (217 atoms): 217 s on one H100.", "DD-r²SCAN in our DFT code: both charges' relaxations, the points of both curves, and the searches for lower electronic states (217 atoms): 386 s on one H100.", "DD-r²SCAN relaxation of the perfect supercell, and band edges in the primitive cell, in our DFT code (216 atoms): 18 s on one H200.", "HISS in our DFT code: both charges' relaxations, the points of both curves, and the searches for lower electronic states (217 atoms): 265 s on one H100.", "HISS relaxation of the perfect supercell, and band edges in the primitive cell, in our DFT code (216 atoms): 29 s on one H100.", "r²SCAN in our DFT code: both charges' relaxations, the points of both curves, and the searches for lower electronic states (217 atoms): 2,842 s on 32 vCPUs (AMD EPYC 9755).", "r²SCAN relaxation of the perfect supercell, and band edges in the primitive cell, in our DFT code (216 atoms): 31 s on 32 vCPUs (AMD EPYC)."]}